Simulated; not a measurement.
{"formula": "RbBr", "space_group": "Fm-3m", "property": "the elastic constants, and the bulk, shear and Young's moduli, in HSE06", "method": {"name": "small strains in HSE06, starting from the crystal as relaxed in HSE06", "program": "dft", "run_in": "HSE06", "as_run": ["The DFT code strained the relaxed crystal in HSE06. Its stresses are corrected for a coarse k-mesh by runs of r²SCAN."], "in_general": "The crystal is relaxed in HSE06, with D3 dispersion if its ground state is in HSE06+D3 or has layers, chains or molecules, and strained slightly along each independent direction, in its magnetic order. Each cell's atoms are relaxed on a coarse k-mesh, and r²SCAN's change of stress on a fine one corrects for that, except in magnetic, correlated or nearly gapless insulators. The moduli are Hill's means at 0 K. The DFT code relaxes the crystal and each strained cell's atoms, and gives the stresses. Our own scripts combine them and fit the constants."}, "notes": ["The DFT code strained the relaxed crystal in HSE06. Its stresses are corrected for a coarse k-mesh by runs of r²SCAN."], "structure": {"cell": {"a": 6.974}, "sites": [["Rb", "4a", 0, 0, 0], ["Br", "4b", 0.5, 0.5, 0.5]], "relaxed_in": "HSE06", "starting_structure": "a measured one from the Crystallography Open Database"}, "values": {"bulk_modulus_in_HSE06_in_GPa": 13, "shear_modulus_in_HSE06_in_GPa": 7, "Young's_modulus_in_HSE06_in_GPa": 17}, "notes_on_the_results": {"notes": ["Elastic constants in GPa (atoms relaxed under strains of about 1%): C₁₁ = 29.2, C₁₂ = 4.4, C₄₄ = 4.3.", "A polycrystal, by Hill's mean: bulk modulus 12.6 GPa, shear modulus 6.7 GPa, Young's modulus 17.0 GPa, Poisson's ratio 0.28.", "Held at the hybrid's lattice and not its own, and with its atoms relaxed, r²SCAN gives a bulk modulus of 12.6 GPa and a shear modulus of 6.8 GPa."]}, "run_times": {"this_calculation": ["r²SCAN relaxation in a fixed cell for the elastic constants, 3 runs (2 atoms, 6×6×6 k-mesh, 1 step): 1 to 2 s each on 4 vCPUs (Intel Xeon), summing to 5 s.", "HSE06 relaxation in a fixed cell for the elastic constants, 2 runs (2 atoms, 4×4×4 k-mesh, 1 step): 16 to 22 s each on 16 vCPUs (Intel Xeon).", "r²SCAN single point for the elastic constants, 4 runs (2 atoms): from 1 s (4×4×4 k-mesh) to 2 s (6×6×6 k-mesh) on 4 vCPUs (Intel Xeon), summing to 6 s.", "Together these used 11 vCPU-minutes."]}}